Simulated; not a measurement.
{"formula": "V4O7F5", "space_group": "P1", "property": "relaxed structure and formation energy", "method": {"name": "r²SCAN+U (U = 1 eV on V)", "program": "dft", "known_error": "On oxides and halides with a U in our tests, it missed measured formation enthalpies by 0.03 eV per atom and volumes by 1% on average. Its competing phases and elements may have used one too. Put on one zero, their energies agreed within 0.13 meV per atom in nine of ten, but about one magnetic run in fifty ended in another state."}, "notes": ["The hull is built from a list of measured and predicted phases of these elements, in the same method. Most of those were relaxed by a learned potential and then loosely by DFT, which in a few left the potential's cell as it was.", "The energies of the metals with a U, and of O₂, F₂ and Cl₂, each have a shift that is fitted to measured formation enthalpies.", "In our tests on fluorides of Cr and Co, the method favoured the metal's higher valence by about 0.2 eV per metal atom, which bears on the energy above the hull.", "A label such as V1 counts that element's sites, in the structure's order.", "The formation energy is relative to V's fitted energy, O₂'s fitted energy and F₂'s fitted energy.", "Its gap is called direct or indirect in the zone of the magnetic cell, which is twice as large as the crystal's primitive cell and folds its bands.", "In our tests on six oxides and oxyhalides of Ti or V with one d electron, the gap in r²SCAN with a U was 0.1 to 0.7 eV too narrow in three, but about 0.8 too wide in the three whose measured gaps are only 0.1 to 0.2 eV.", "r²SCAN+U can choose the wrong magnetic order, or give one to a crystal that really has none.", "A U can give moments to a compound with one d electron that really has none, as it does the metal SrVO₃, and VO₂, whose ions really pair."], "caution": "Some of these results are doubtful; see the notes after them.", "structure": {"cell": {"a": 5.171, "b": 5.237, "c": 8.94, "alpha": 73.81, "beta": 73.83, "gamma": 61.07}, "sites": [["V", "1a", 0, 0, 0], ["V", "1a", 0.1705, 0.2544, 0.2457], ["V", "1a", 0.4104, 0.4808, 0.5059], ["V", "1a", 0.7015, 0.6982, 0.7583], ["O", "1a", 0.0231, 0.578, 0.1436], ["O", "1a", 0.0482, 0.0552, 0.1835], ["O", "1a", 0.0695, 0.62, 0.6076], ["O", "1a", 0.358, 0.8264, 0.9271], ["O", "1a", 0.3758, 0.3618, 0.3641], ["O", "1a", 0.5649, 0.569, 0.6731], ["O", "1a", 0.9008, 0.3412, 0.9], ["F", "1a", 0.424, 0.8248, 0.3939], ["F", "1a", 0.5353, 0.1069, 0.6435], ["F", "1a", 0.5434, 0.1171, 0.1173], ["F", "1a", 0.8632, 0.8806, 0.8694], ["F", "1a", 0.8871, 0.3026, 0.4299]], "relaxed_in": "r²SCAN+U (U = 1 eV on V)", "before_relaxation": {"source": "a calculated one from the Materials Project", "space_group": "P1", "cell": {"a": 5.114, "b": 5.213, "c": 8.858, "alpha": 73.35, "beta": 73.85, "gamma": 61.4}, "sites": [["V", "1a", 0, 0, 0], ["V", "1a", 0.169, 0.2591, 0.2444], ["V", "1a", 0.4086, 0.4888, 0.503], ["V", "1a", 0.7009, 0.6981, 0.7574], ["O", "1a", 0.0127, 0.5852, 0.1362], ["O", "1a", 0.0409, 0.0531, 0.188], ["O", "1a", 0.0554, 0.6274, 0.6019], ["O", "1a", 0.3668, 0.8254, 0.9303], ["O", "1a", 0.3772, 0.3787, 0.3528], ["O", "1a", 0.553, 0.5602, 0.6794], ["O", "1a", 0.9077, 0.3493, 0.8991], ["F", "1a", 0.4225, 0.8422, 0.3954], ["F", "1a", 0.5177, 0.1059, 0.6389], ["F", "1a", 0.5392, 0.1222, 0.1087], ["F", "1a", 0.8691, 0.8958, 0.8564], ["F", "1a", 0.8828, 0.3121, 0.4322]]}}, "values": {"formation_energy_eV_per_atom": -2.567, "energy_above_hull_meV_per_atom": 7, "band_gap_eV": 1.2, "gap_is_direct": false, "least_direct_gap_eV": 1.22, "density_g_per_cm3": 3.4, "volume_Å3_per_atom": 12.53, "magnetic_order": "antiferromagnetic", "kind_of_order_is_decided_in_this_method": true, "net_moment_μB_per_formula_unit": 0.0, "dimensions_of_bonding": 3, "is_polar": true, "nearest_neighbours_Å": {"V–O": 1.6, "V–F": 1.82}, "neighbours": {"V1": "4 O (2 at 1.65, 1 at 1.84 and 1 at 2.19 Å) and 2 F at 1.88 and 2.15 Å [VO₄F₂ octahedron, uneven bonds, angles 77 to 103°]", "V2 and V3": "3 O (2 at 1.60 to 1.72 and 1 at 2.02 to 2.12 Å) and 3 F (2 at 1.82 to 1.91 and 1 at 2.15 to 2.23 Å) [VO₃F₃ octahedron, uneven bonds, angles 76 to 104°]", "V4": "4 O (1 at 1.61 and 3 at 1.92 to 1.95 Å) and 2 F at 1.96 and 2.09 Å [VO₄F₂ octahedron, uneven bonds, angles 81 to 98°]", "O1, O5 and O6": "2 V (1 at 1.60 to 1.64 and 1 at 2.02 to 2.19 Å) (157 to 164° apart)", "O2": "2 V at 1.72 and 1.84 Å (140° apart)", "O3, O4 and O7": "2 V (1 at 1.64 to 1.65 and 1 at 1.92 to 1.95 Å) (155 to 167° apart)", "F1 and F3": "2 V (1 at 1.82 to 1.85 and 1 at 2.15 to 2.23 Å) (143 to 167° apart)", "F2 and F4": "2 V at 1.88 to 2.09 Å (170 to 172° apart)", "F5": "2 V at 1.86 and 2.15 Å (140° apart)"}, "shortest_distances_of_other_pairs_Å": {"V–V": 3.35}, "lowest_mixture_of_other_formulas": [{"formula": "V2O3F4", "space_group": "C2/c", "share_of_atoms": 0.422, "formation_energy_eV_per_atom": -2.61, "structure_is_from": "our own calculations"}, {"formula": "V2O5", "space_group": "P4/n", "share_of_atoms": 0.328, "formation_energy_eV_per_atom": -2.296, "structure_is_from": "our own calculations"}, {"formula": "VOF2", "space_group": "Cc", "share_of_atoms": 0.25, "formation_energy_eV_per_atom": -2.88, "structure_is_from": "our own calculations"}], "energy_above_that_mixture_meV_per_atom": 7}, "notes_on_the_results": {"notes": ["DFT reaches this structure both by itself and after a learned potential has taken the relaxation's first steps. No distortion of lower symmetry was looked for, except any that an order of spins or orbitals brings, so the crystal may be unstable against one.", "Through their 4 O and 2 F, V1 and V4 each share corners with 6 V (V–O/F–V 140 to 172°). Through their 3 O and 3 F, V2 and V3 each share corners with 6 V (V–O/F–V 140 to 172°).", "The V₂O₅ in the mixture lies 11 meV per atom below a measured form, which is in space group Pmmn (COD 2020756).", "Another structure of this formula, one from the Materials Project in space group P1 too, lies 4 meV per atom above the crystal, which counts as a tie, and its volume is about 2% smaller.", "Occupations of the d shells' natural orbitals, out of 1 for each spin, with U = 1 eV on V: V1, majority 0.36, 0.35, 0.31, 0.28, 0.26 and minority 0.37, 0.33, 0.31, 0.29, 0.26; V2, 0.38, 0.33, 0.30 × 2, 0.24 in both spins; V3, majority 0.38, 0.35, 0.33, 0.29, 0.28 and minority 0.36, 0.32, 0.29, 0.27, 0.24; V4, majority 0.89, 0.35, 0.30, 0.29, 0.23 and minority 0.31, 0.23 × 2, 0.22, 0.10.", "The electrons with a U may settle in several states, and this is the lowest that a search found in this cell."]}, "run_times": {"relaxation_and_ground_state": ["The learned potential PET-OMat, first guess at the structure, which DFT may not use (16 atoms): 14 s on 4 vCPUs (AMD EPYC).", "r²SCAN+U single point, 5 runs (16 atoms, spin-polarised): from 22 s to 49 s (both of those: 60 k-points) on 4 vCPUs, summing to 3.0 min.", "r²SCAN+U single point, 17 runs: from 10 s (16 atoms, 108 k-points, light settings) to 46 s (32 atoms, 96 k-points, spin-polarised) on 16 vCPUs (AMD EPYC), summing to 8.2 min.", "r²SCAN+U single point (16 atoms, 196 k-points, spin-polarised): 4 s on one H100 GPU.", "r²SCAN+U search for the lowest filling of the orbitals, 3 runs (spin-polarised, light settings): from 10 s (16 atoms, 18 k-points) to 35 s (32 atoms, 8 k-points) on 4 vCPUs, summing to 64 s.", "r²SCAN+U relaxation, 2 runs (spin-polarised): 44 s (32 atoms, 30 k-points, 8 steps) and 63 s (16 atoms, 96 k-points, 12 steps) on 16 vCPUs.", "r²SCAN+U relaxation, 2 runs (16 atoms): 5 s (60 k-points, spin-polarised, 8 steps) and 5 s (224 k-points, 6 steps) on one H100 GPU.", "r²SCAN+U relaxation (16 atoms, 108 k-points, 9 steps): 3.3 min on 4 vCPUs (AMD EPYC 7R32).", "r²SCAN+U single point with band energies, 3 runs (32 atoms, 96 k-points, spin-polarised): from 49 s (bands at 15 k-points) to 80 s (bands at 60 k-points) on 16 vCPUs (AMD EPYC), summing to 3.4 min.", "Together these used 4.1 vCPU-hours and 14 s of an H100."]}}